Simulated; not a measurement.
{"property": "XPS core-level shifts at a defect", "host": "germanium", "formula": "Ge", "space_group": "Fd-3m", "defect": "O on a site of Ge", "symbol": "O_Ge(-2)", "charge": -2, "series": ["Core-level shifts of O in germanium", "Core-level shifts of the host's atoms around a guest on a site of Ge in germanium"], "method": "Every value is calculated by DFT, and not measured, in the plane-wave PAW program VASP 6.6.1. The cell has 216 sites, on the measured lattice (at 298 K, doi:10.1107/S0021889875010965), with one mean-value k-point, a cutoff of 410 eV, a finer grid for the density than usual and the PAW files Ge_GW and O. The Ge that gets a hole has Ge_d_GW instead, whose d shell is in the valence, both with the hole and without, but not in the relaxation or the table of atoms. The start is the lowest state of this charge in an earlier search of many sites, shapes and spins, in r²SCAN and HSE06. Its relaxation is in the meta-GGA r²SCAN, as a closed shell. That state's bonds, charges and core levels are used to choose at most three atoms, within 5.5 Å of the defect. On that structure, r²SCAN, the screened hybrid HSE06 and the GGA PBEsol give each one's binding energy as the difference of two total energies (ΔSCF), without and with a whole core hole. Its electron leaves the cell, the valence electrons relax, and the atoms and the other core electrons are held. The hole has no spin, and there is no spin–orbit coupling. Such an energy holds a constant of the PAW file, so only its shift is given, from a reference in the same supercell. Our own code aligns each cell with the perfect one by its far atoms' core levels, and takes out the potential of a charged defect's images, as Kumagai and Oba's point charges (Phys. Rev. B 89, 195205) in the crystal's calculated static permittivity. Bader charges are from critic2, with the smooth valence density summed in the whole density's basins, so they can differ from all-electron ones. The warm-ups start from neutral atoms' density, which in a charged cell draws a harmless warning from VASP's mixer (BRMIX).", "definitions": "A positive shift is to a higher binding energy. It's that between two peaks of one sample, with one Fermi level, in the limit of few defects. A defect that moves the Fermi level also moves all the peaks together, which isn't counted. A charged defect's own potential is counted, with no screening by free carriers or by a nearby defect of the other sign. The initial-state part is from the Kohn–Sham core level in the ground state, and the screening part is the rest, which is negative where the electrons screen the hole better than at the reference. The final state is the one that an SCF with a closed shell reached, and there are no satellites, widths or intensities. Few atoms lie beside a dilute defect, so a shift doesn't show that its peak could be seen. A small v is a vacancy.", "lab_check": "This method missed its lab check, whose mark was a mean miss of 25%. On 36 shifts of a host's atom with one or two known bonds changed, r²SCAN's mean miss was 0.63 eV, or 56% of the measured shifts' mean size (59% in HSE06 and 52% in PBEsol). Of the 34 that were measured at 0.3 eV or more, it gave 33 the right sign and 1 almost no shift, but it gave the smaller shift of Si–H in silicon the wrong sign. All are lines of O, C, Si, Ge or As, so no metal's line was checked, and none was measured at a lone defect in a bulk crystal. They are of the same bond at a surface, at an interface or in a film, where its strain, screening and charge differ. Our shift was too large in 13 of the 14 where our defect was charged (mostly O–H), and too small in 15 of the 22 where it was neutral. On 6 shifts between two forms of a guest, mostly in heavily doped or implanted samples, r²SCAN's mean miss was 2.55 eV (89%), with every sign right. Most of that miss is from two shifts in SiO₂ between forms of opposite charge, which it made about 2.5 times too large.", "known_error": "In our tests in r²SCAN, a cell about twice as large moved 35 shifts at 16 charged defects by a mean 0.02 eV (1.5% of their mean size) and at most 0.08, and 12 shifts at 6 neutral ones by a mean 0.04 eV (6%) and at most 0.15, at a deep defect in silicon. A cutoff of 600 eV with harder PAW files for the light elements moved 20 shifts by a mean 0.01 eV (0.7%). Like atoms' core levels in the perfect cells differ by up to 0.04 eV, and mostly by under 0.01, so a shift of under 0.1 eV means little. Searching 47 defects again, with three times the random moves, found a state that was over 0.1 eV lower at 5 of their 154 stable charges (3%), all in oxides.", "notes": ["With one k-point, atoms that should be alike beside a deep defect in silicon can differ in their places and shifts, and the most shifted of them is the one given. This host's narrow gap probably gives it the same error."], "lines": [{"line": "O 1s", "atom": "O1", "which": "the defect's own O", "neighbours_in_r²SCAN": "2 Ge at 1.82 to 1.83 Å", "Bader_charge_in_r²SCAN_e": -1.22, "against": "the line of O_i(0) in the same crystal", "shift_eV": {"r²SCAN": -0.44, "HSE06": -0.44, "PBEsol": -0.43}, "agreement_between_methods": "The three methods agree on the sign. They span 0.01 eV, or 2% of their mean size.", "parts_in_r²SCAN_eV": {"initial_state": -0.2, "screening": -0.24}, "alignment_and_images_included_in_r²SCAN_eV": -0.33, "reference_sites_in_r²SCAN": [{"neighbours": "2 Ge at 1.79 Å", "Bader_charge_e": -1.22}]}, {"line": "Ge 2p", "atom": "Ge3", "which": "the Ge whose bonds the defect changes most, or one of several such, which is on or near a site of its own, 1.8 Å from the nearest part of the defect", "neighbours_in_r²SCAN": "1 O at 1.83 Å and 3 Ge at 2.44 to 2.56 Å", "Bader_charge_in_r²SCAN_e": 0.6, "against": "the line of Ge in the perfect crystal", "shift_eV": {"r²SCAN": 0.15, "HSE06": 0.19, "PBEsol": 0.07}, "agreement_between_methods": "The three methods don't settle the sign, as at least one is within 0.1 eV of zero. They span 0.12 eV, or 88% of their mean size.", "parts_in_r²SCAN_eV": {"initial_state": -0.03, "screening": 0.18}, "alignment_and_images_included_in_r²SCAN_eV": -0.31, "reference_sites_in_r²SCAN": [{"neighbours": "4 Ge at 2.45 Å", "Bader_charge_e": 0.0}]}, {"line": "Ge 2p", "atom": "Ge4", "which": "of the Ge at and around the defect, the one with the largest initial-state shift, which is on or near a site of its own, 2.0 Å from the nearest part of the defect", "neighbours_in_r²SCAN": "4 Ge at 2.48 to 3.19 Å and 1 O at 3.01 Å", "Bader_charge_in_r²SCAN_e": 0.08, "against": "the line of Ge in the perfect crystal", "shift_eV": {"r²SCAN": -1.18, "HSE06": -1.18, "PBEsol": -1.04}, "agreement_between_methods": "The three methods agree on the sign. They span 0.14 eV, or 12% of their mean size.", "parts_in_r²SCAN_eV": {"initial_state": -1.17, "screening": -0.01}, "alignment_and_images_included_in_r²SCAN_eV": -0.31, "reference_sites_in_r²SCAN": [{"neighbours": "4 Ge at 2.45 Å", "Bader_charge_e": 0.0}]}], "structure_in_r²SCAN": {"shape": "One O lies between the sites, with 2 Ge at 1.82 to 1.83 Å. A 4-fold site of Ge is empty, 1.22 Å from the O.", "largest_force_eV_per_Å": 0.04, "triplet_above_the_closed_shell_at_this_structure_and_k_point_eV": 0.49, "nearest_and_most_shifted_atoms": {"columns": "atom, x, y and z (Å from the defect's middle), Bader charge (e), and initial-state shift (eV; Ge 2p and O 1s) from its own site in the perfect crystal, or for one of the defect's own atoms from its reference. The initial-state shifts of Ge are rough here, with the d shell frozen, which has moved them by up to 0.6 eV, or more than their size", "rows": ["O1 0.050 0.606 -0.051 -1.22 -0.20", "Ge2 1.210 0.997 1.302 +0.60 +0.03", "Ge3 -1.303 0.998 -1.211 +0.60 +0.03", "Ge4 -1.177 -1.855 1.180 +0.08 -1.08", "Ge5 1.081 -1.869 -1.080 +0.11 -0.95", "Ge6 -0.001 2.281 -2.821 -0.02 -0.42", "Ge7 2.822 2.281 0.002 -0.02 -0.42", "Ge8 -2.907 2.268 0.115 -0.03 -0.39", "Ge9 -0.113 2.267 2.908 -0.03 -0.39", "Ge10 1.392 3.689 -1.391 -0.01 -0.33", "Ge11 2.610 -0.615 2.714 -0.01 -0.17", "Ge12 -2.713 -0.615 -2.610 -0.01 -0.17", "Ge13 -1.494 3.699 1.495 -0.01 -0.34", "Ge14 2.666 -0.719 -2.666 +0.00 -0.51", "Ge15 -2.773 -0.717 2.774 -0.01 -0.54", "Ge16 -2.798 -3.418 0.135 -0.03 -0.63", "Ge17 -0.134 -3.418 2.800 -0.03 -0.63", "Ge18 0.038 -3.422 -2.708 -0.03 -0.60", "Ge19 2.709 -3.422 -0.036 -0.03 -0.60"]}, "references": {"O_i(0)": "One O lies between the sites, with 2 Ge at 1.79 Å. Of the host's other atoms, these have drawn apart: Ge–Ge from 2.45 to 3.36 Å."}, "primitive_cell_Å": ["0.0000 2.8289 -2.8289", "-2.8285 -2.8288 0.0000", "0.0000 2.8289 2.8289"], "supercell_matrix": [[3, 6, 3], [3, 0, 3], [3, 0, -3]], "nearest_image_Å": 17}, "run_times": ["r²SCAN relaxation in VASP, with core levels and a triplet's single point (216 atoms): 1,957 s on 16 vCPUs (Intel Xeon).", "r²SCAN relaxation of the perfect cell in VASP, with core levels (216 atoms): 403 s on 16 vCPUs (AMD EPYC).", "r²SCAN relaxation in VASP, with no result: 1,777 s on 16 vCPUs (Intel Xeon).", "r²SCAN relaxation in VASP, with core levels and a triplet's single point (217 atoms): 1,812 s on 32 vCPUs (AMD EPYC).", "r²SCAN single point in VASP, and its Bader charges in critic2, 3 runs (216 to 217 atoms): 897 to 1,158 s each on 16 vCPUs (AMD EPYC).", "r²SCAN single points without a core hole and with each, in VASP, from a semilocal warm-up, 5 runs (216 to 217 atoms): 807 to 1,944 s each on 16 vCPUs (AMD EPYC, Intel Xeon).", "HSE06 single point without a core hole, in VASP, from a semilocal warm-up, 6 runs (216 to 217 atoms): 1,335 to 3,088 s each on 16 vCPUs (AMD EPYC, Intel Xeon).", "HSE06 single point with a core hole, in VASP, from a semilocal warm-up, 5 runs (216 to 217 atoms): 1,995 to 3,339 s each on 16 vCPUs (AMD EPYC).", "PBEsol single points without a core hole and with each, in VASP, from a semilocal warm-up, 5 runs (216 to 217 atoms): 379 to 1,189 s each on 16 vCPUs (AMD EPYC).", "PBEsol single point without a core hole, in VASP, from a semilocal warm-up (216 atoms): 180 s on 16 vCPUs (AMD EPYC)."]}